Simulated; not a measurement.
{"formula": "CaB4O7", "space_group": "P2_1/c", "property": "relaxed structure and ground state", "method": {"name": "RPBE", "program": "dft", "in_general": "The crystal is relaxed with density functional theory in a plane-wave PAW code, using RPBE, a GGA functional, with spin. DFT starts from a learned potential's guess (PET-MAD or PET-OMat) where that lies near the starting structure, and from the starting structure too where the guess goes far. A few collinear magnetic orders are tried wherever a moment survives, and the relaxation keeps the starting symmetry unless such an order lowers it. All this is at 0 K, for perfectly ordered crystals, without zero-point energy, spin–orbit coupling, a Hubbard U or long-range dispersion forces."}, "structure": {"cell": {"a": 8.084, "b": 10.015, "c": 14.749, "beta": 120.17}, "sites": [["Ca", "4e", 0.0004, 0.1107, 0.3394], ["Ca", "4e", 0.3486, 0.084, 0.0547], ["B", "4e", 0.082, 0.5747, 0.6845], ["B", "4e", 0.1387, 0.7118, 0.5578], ["B", "4e", 0.2285, 0.1162, 0.804], ["B", "4e", 0.2204, 0.1737, 0.2085], ["B", "4e", 0.2729, 0.6713, 0.8722], ["B", "4e", 0.291, 0.5821, 0.0376], ["B", "4e", 0.2974, 0.113, 0.6532], ["B", "4e", 0.438, 0.713, 0.5437], ["O", "4e", -0.0052, 0.1532, 0.9188], ["O", "4e", 0.0796, 0.0329, 0.8048], ["O", "4e", 0.1322, 0.6508, 0.05], ["O", "4e", 0.1603, 0.2422, 0.2677], ["O", "4e", 0.1917, 0.0426, 0.1801], ["O", "4e", 0.2167, 0.575, 0.9195], ["O", "4e", 0.2115, 0.6716, 0.7661], ["O", "4e", 0.2688, 0.6386, 0.5449], ["O", "4e", 0.271, 0.0454, 0.7266], ["O", "4e", 0.3075, 0.0575, 0.5722], ["O", "4e", 0.305, 0.2543, 0.6589], ["O", "4e", 0.3879, 0.7223, 0.4304], ["O", "4e", 0.3996, 0.1174, 0.9097], ["O", "4e", 0.4636, 0.6589, 0.0911]], "relaxed_in": "RPBE", "starting_structure": "a measured one from the Crystallography Open Database", "before_relaxation": {"space_group": "P2_1/c", "cell": {"a": 7.85, "b": 9.95, "c": 14.381, "beta": 120.96}, "sites": [["Ca", "4e", 0.0176, 0.1179, 0.3476], ["Ca", "4e", 0.3633, 0.0809, 0.0667], ["B", "4e", 0.083, 0.568, 0.681], ["B", "4e", 0.131, 0.709, 0.551], ["B", "4e", 0.221, 0.108, 0.802], ["B", "4e", 0.224, 0.18, 0.208], ["B", "4e", 0.278, 0.673, 0.869], ["B", "4e", 0.29, 0.586, 0.035], ["B", "4e", 0.303, 0.106, 0.654], ["B", "4e", 0.436, 0.707, 0.541], ["O", "4e", 0.008, 0.147, 0.926], ["O", "4e", 0.069, 0.025, 0.802], ["O", "4e", 0.121, 0.654, 0.044], ["O", "4e", 0.149, 0.25, 0.261], ["O", "4e", 0.197, 0.049, 0.178], ["O", "4e", 0.219, 0.577, 0.916], ["O", "4e", 0.221, 0.668, 0.761], ["O", "4e", 0.259, 0.637, 0.538], ["O", "4e", 0.272, 0.037, 0.725], ["O", "4e", 0.31, 0.054, 0.57], ["O", "4e", 0.317, 0.248, 0.663], ["O", "4e", 0.386, 0.719, 0.426], ["O", "4e", 0.397, 0.11, 0.912], ["O", "4e", 0.471, 0.665, 0.093]]}}, "values": {"volume_Å3_per_atom": 10.75, "density_g_per_cm3": 2.51, "formation_energy_eV_per_atom": -2.465, "band_gap_eV": 5.66, "least_direct_gap_eV": 5.66, "magnetic_order": "none"}, "measured": ["The calculation began from the structure of COD 1531019 (Zayakina and Brovkin, Kristallografiya, 1977)."], "notes_on_the_results": {"notes": ["Relaxed CaB₄O₇: space group P2_1/c, 96 atoms in the primitive cell, 10.75 Å³ per atom, 2.51 g/cm³", "Neighbours: Ca1 has 8 O (7 at 2.37 to 2.73 and 1 at 3.11 Å) [1 more O at 3.47 Å]. Ca2 has 7 O at 2.30 to 2.75 Å [1 more O at 3.24 Å]. B1, B3, B6 and B8 have 4 O at 1.43 to 1.57 Å. B2, B4, B5 and B7 have 3 O at 1.36 to 1.42 Å. O1 has 2 B at 1.42 and 1.54 Å (118° apart) and 2 Ca at 2.63 and 2.65 Å. O2, O4, O6, O9, O11 and O12 have 2 B at 1.38 to 1.53 Å (117 to 128° apart) and 1 Ca at 2.37 to 2.46 Å. O3 and O8 have 2 B (1 at 1.37 to 1.38 and 1 at 1.55 to 1.57 Å) (117 to 119° apart) and 1 Ca at 2.30 to 2.39 Å. O5 and O7 have 2 B at 1.36 to 1.49 Å (128 to 139° apart) and 1 Ca at 2.73 to 2.75 Å. O10 has 2 B at 1.36 and 1.47 Å (131° apart) and 1 Ca at 3.11 Å. O13 has 2 B at 1.48 and 1.49 Å (129° apart) and 2 Ca at 2.40 and 2.72 Å. O14 has 2 B at 1.43 Å (111° apart). The shortest Ca–B distance is 2.91 Å and Ca–Ca 3.92 Å.", "Formation energy: −2.465 eV per atom, from fcc Ca (space group Fm-3m), α-rhombohedral B (space group R-3m) and O₂ molecules.", "Magnetism: no moments survive from a start with parallel spins.", "Band gap (RPBE): 5.66 eV, direct, at Γ."]}, "run_times": {"this_calculation": ["The learned potential PET-MAD, first guess at the structure, which DFT may not use (96 atoms): 63 s on 4 vCPUs (AMD EPYC).", "RPBE single point, 2 runs (96 atoms): 17 s (12 k-points, spin-polarised) and 45 s (40 k-points) on 16 vCPUs (AMD EPYC).", "RPBE relaxation (96 atoms, 12 k-points, 8 steps): 44 s on 16 vCPUs (Intel Xeon).", "RPBE single point with band energies, 2 runs (96 atoms, 12 k-points): 28 s (bands at 17 k-points) and 1.8 min (bands at 39 k-points) on 16 vCPUs.", "Together these used 69 vCPU-minutes."]}}